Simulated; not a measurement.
{"formula": "Ba2NdSbO6", "space_group": "Fm-3m", "property": "Mössbauer parameters", "of": {"nucleus": "121Sb"}, "method": {"name": "r²SCAN", "program": "our DFT code", "known_error": "In our tests its isomer shifts missed 16 measured ones by 0.5 mm/s on average, and its quadrupole couplings missed 83 measured ones of various elements, three of them Sb's, by 10% in the median."}, "notes": ["The parameters are for atoms at rest. Velocities are for the γ ray of 37.13 keV.", "The isomer shift is against InSb, from the density at the nucleus by a straight line that is fitted to the measured shifts of 16 sites. In our tests that line put InSb itself at +0.47 mm/s, and not at zero. How well it ranks similar crystals hasn't been tested. Any hyperfine field from the 4f moments of Nd is left out.", "The values leave out spin–orbit coupling.", "The remaining notes are on the crystal's structure and ground state.", "Nd is calculated as trivalent, with its 4f electrons held in the core, so their moment and levels are left out. Its PAW file is pslibrary's, regenerated with an added f projector that was set by agreement with VASP.", "The gap in r²SCAN is usually too narrow, but the 4f levels that are left out, above all Pr's and Tb's, can really lie inside a wide gap, and make the real one narrower still.", "The ground state's values with spin–orbit coupling are our DFT code's without it, plus the changes that VASP finds in r²SCAN, since our DFT code can't add it with our PAW files that hold 4f electrons in the core."], "caution": "The crystal's structure or ground state is in some doubt; see the notes after the results.", "values": {"sites": {"Sb": {"isomer_shift_mm_per_s": 8.32, "quadrupole_coupling_mm_per_s": 0}}}, "structure": {"cell": {"a": 8.6}, "sites": [["Ba", "8c", 0.25, 0.25, 0.25], ["Nd", "4a", 0, 0, 0], ["Sb", "4b", 0.5, 0.5, 0.5], ["O", "24e", 0.2688, 0, 0]], "relaxed_in": "r²SCAN", "starting_structure": "a calculated one from the Materials Project"}, "ground_state": {"method": "r²SCAN", "program": "our DFT code", "energy_above_hull_meV_per_atom": 5, "magnetic_order_without_4f_moments": "none"}, "notes_on_the_results": {"notes": ["By Löwdin's projections, Sb's valence shell holds 0.95 s and 1.81 p electrons. These counts move charge from anions to cations, so they compare only between sites with like neighbours, and to about 0.03 electron. In a few test crystals an s electron was worth about −19 mm/s of shift, and a p electron +1.", "The remaining notes are on the crystal's structure and ground state.", "The crystal lies 5 meV per atom above another structure of this formula, one from the Materials Project in space group R-3."]}, "run_times": {"this_property": ["Our DFT code, r²SCAN single point with electric field gradients (10 atoms, 6×6×6 k-mesh): 6 s on 4 vCPUs (AMD EPYC).", "Our DFT code, r²SCAN single point (10 atoms, 6×6×6 k-mesh): 8 s on 4 vCPUs (AMD EPYC).", "Together these used 56 vCPU-seconds."]}}